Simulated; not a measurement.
{"formula": "CuSbS2", "space_group": "Pnma", "property": "relaxed structure and ground state", "method": {"name": "PBE+D3", "program": "dft", "in_general": "The crystal is relaxed with density functional theory in a plane-wave PAW code, using PBE+D3, with spin. That is PBE, a GGA functional, with the D3(BJ) correction for dispersion forces. DFT starts from a learned potential's guess (PET-MAD or PET-OMat) where that lies near the starting structure, and from the starting structure too where the guess goes far. A few collinear magnetic orders are tried wherever a moment survives, and the relaxation keeps the starting symmetry unless such an order lowers it. All this is at 0 K, for perfectly ordered crystals, without zero-point energy, spin–orbit coupling or a Hubbard U."}, "values": {"volume_Å3_per_atom": 20.12, "density_g_per_cm3": 5.15, "formation_energy_eV_per_atom": -0.278, "band_gap_eV": 0.68, "least_direct_gap_eV": 0.98, "magnetic_order": "none"}, "structure": {"cell": {"a": 6.022, "b": 3.767, "c": 14.192}, "sites": [["Cu", "4c", 0.2476, 0.25, 0.1725], ["Sb", "4c", 0.2781, 0.25, 0.9415], ["S", "4c", 0.1241, 0.25, 0.3232], ["S", "4c", 0.3762, 0.25, 0.596]], "relaxed_in": "PBE+D3", "starting_structure": "a measured one from the Crystallography Open Database", "before_relaxation": {"space_group": "Pnma", "cell": {"a": 6.016, "b": 3.797, "c": 14.499}, "sites": [["Cu", "4c", 0.2463, 0.25, 0.1721], ["Sb", "4c", 0.2755, 0.25, 0.9364], ["S", "4c", 0.131, 0.25, 0.3213], ["S", "4c", 0.376, 0.25, 0.596]]}}, "measured": ["Measured at an unlisted temperature: a = 6.016 Å, b = 3.797 Å and c = 14.499 Å (Razmara et al., Mineralogical Magazine, 1997; COD 9009503). The relaxed volume is 2.8% smaller. In the measured cell, the relaxed fractional coordinates put every atom within 0.08 Å of its measured place."], "notes_on_the_results": {"notes": ["Relaxed CuSbS₂: space group Pnma, 16 atoms in the primitive cell, 20.12 Å³ per atom, 5.15 g/cm³", "Neighbours: Cu has 4 S (1 at 2.26, 1 at 2.27 and 2 at 2.30 Å) [CuS₄ tetrahedron]. Sb has 5 S (1 at 2.48, 2 at 2.59 and 2 at 3.04 Å) [1 more S at 3.64 Å]. S1 has 2 Cu at 2.26 and 2.27 Å (111° apart) and 2 Sb at 2.59 Å. S2 has 2 Cu at 2.30 Å and 3 Sb (1 at 2.48 and 2 at 3.04 Å). The shortest Cu–Sb distance is 3.28 Å, Sb–Sb 3.67 Å and Cu–Cu 3.73 Å.", "The strongest bonds, judged by their lengths, form layers, but the longer bonds between those, of which the shortest is Sb–S at 3.04 Å, add up to enough for the network to count as three-dimensional. They wouldn't if all were about 0.1 Å longer, so calling it three-dimensional says little about how firmly the layers hold.", "Formation energy: −0.278 eV per atom, from fcc Cu (space group Fm-3m), rhombohedral Sb (space group R-3m) and orthorhombic S₈ (space group Fddd).", "Magnetism: no moments survive from a start with parallel spins.", "Band gap (PBE+D3): 0.68 eV, indirect, from Γ to a point near k = (0.49, 0.47, 0.48). The least direct gap is 0.98 eV, at a point near k = (0.14, 0, 0). Here k is in the reciprocal axes of the conventional cell."]}, "run_times": {"this_calculation": ["PBE+D3 single point, 2 runs (16 atoms): 11 s (128 k-points) and 13 s (24 k-points, spin-polarised) on 4 vCPUs (AMD EPYC).", "PBE+D3 relaxation (16 atoms, 56 k-points, 13 steps): 99 s on 4 vCPUs (AMD EPYC).", "PBE+D3 relaxation (16 atoms, 120 k-points, 2 steps): 8 s on 16 vCPUs (AMD EPYC).", "PBE+D3 single point with band energies (16 atoms, 80 k-points, bands at 109 k-points): 10 s on 16 vCPUs (AMD EPYC).", "PBE+D3 single point with band energies, 5 runs (16 atoms, 80 k-points): from 12 s (bands at 10 k-points) to 17 s (bands at 23 k-points) on 4 vCPUs (AMD EPYC), summing to 70 s.", "s-dftd3, D3 dispersion energies at several volumes (16 atoms): 1 s on 4 vCPUs (AMD EPYC).", "Together these used 18 vCPU-minutes."]}}